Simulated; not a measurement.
{"formula": "Bi(SO3)F", "space_group": "P2_1/m", "property": "relaxed structure and formation energy", "method": {"name": "r²SCAN", "program": "dft", "known_error": "On oxides and halides in our tests, it missed measured formation enthalpies by 0.07 eV per atom and volumes by 1% on average. Its competing phases and elements may have used any of our builds. Put on one zero, their energies agreed within 0.13 meV per atom in nine of ten, but about one magnetic run in fifty ended in another state."}, "notes": ["The values with spin–orbit coupling rest on a further run, with no atom moved. All the others leave it out. In our tests on four compounds of Pb, formation energies lay 0.12 eV per atom below measured enthalpies on average without the coupling, and 0.03 below with it.", "The hull is built from a list of measured and predicted phases of these elements, in the same method. Most of those were relaxed by a learned potential and then loosely by DFT, which in a few left the potential's cell as it was.", "Without spin–orbit coupling, which lowers free atoms of Tl, Pb, Bi and Po, the cohesive energy is too high.", "A label such as O1 counts that element's sites, in the structure's order.", "Our list of phases has no other structure of this formula, so none was compared.", "With spin–orbit coupling a gap in r²SCAN is usually too narrow, so it needn't be nearer the real one than the gap without."], "caution": "Some of these results are doubtful; see the notes after them.", "values": {"formation_energy_eV_per_atom": -1.547, "energy_above_hull_meV_per_atom": 105, "cohesive_energy_eV_per_atom": 3.99, "band_gap_eV": 3.83, "gap_is_direct": false, "least_direct_gap_eV": 3.84, "density_g_per_cm3": 4.91, "volume_Å3_per_atom": 17.36, "magnetic_order": "none", "formation_energy_with_spin_orbit_eV_per_atom": -1.452, "band_gap_with_spin_orbit_eV": 2.76, "least_direct_gap_with_spin_orbit_eV": 2.79, "dimensions_of_bonding": 3, "is_polar": false, "nearest_neighbours_Å": {"S–O": 1.53, "Bi–F": 2.15}, "neighbours": {"Bi": "2 F at 2.15 and 2.43 Å and 5 O (1 at 2.25, 2 at 2.37 and 2 at 2.61 Å)", "S": "3 O (1 at 1.53 and 2 at 1.56 Å)", "O1": "1 S at 1.53 Å and 1 Bi at 2.25 Å (S–O–Bi 132°)", "O2": "1 S at 1.56 Å and 2 Bi at 2.37 and 2.61 Å", "F": "2 Bi at 2.15 and 2.43 Å (167° apart)"}, "lowest_mixture_of_other_formulas": [{"formula": "Bi2O(SO4)2", "space_group": "P-1", "share_of_atoms": 0.722, "formation_energy_eV_per_atom": -1.482}, {"formula": "BiF3", "space_group": "Pnma", "share_of_atoms": 0.222, "formation_energy_eV_per_atom": -2.612, "structure_is_from": "the Materials Project"}, {"formula": "S", "share_of_atoms": 0.056}], "energy_above_that_mixture_meV_per_atom": 105}, "structure": {"cell": {"a": 4.555, "b": 7.05, "c": 6.488, "beta": 89.46}, "sites": [["Bi", "2e", 0.0908, 0.25, 0.1566], ["S", "2e", 0.8598, 0.25, 0.6674], ["O", "2e", 0.1033, 0.25, 0.5039], ["O", "4f", 0.0569, 0.5838, 0.1866], ["F", "2e", 0.6208, 0.25, 0.1953]], "relaxed_in": "r²SCAN", "before_relaxation": {"source": "a calculated one, made by putting other elements into a structure from the Materials Project or the Crystallography Open Database and relaxing it with the learned potential PET-OMat", "space_group": "P2_1/m", "cell": {"a": 4.594, "b": 7.165, "c": 6.592, "beta": 96.51}, "sites": [["Bi", "2e", 0.0531, 0.25, 0.1578], ["S", "2e", 0.8584, 0.25, 0.6604], ["O", "2e", 0.0978, 0.25, 0.517], ["O", "4f", 0.0562, 0.5856, 0.1846], ["F", "2e", 0.5637, 0.25, 0.1703]]}}, "notes_on_the_results": {"notes": ["DFT reaches this structure both by itself and after a learned potential has taken the relaxation's first steps. No distortion of lower symmetry was looked for, except any that an order of spins or orbitals brings, so the crystal may be unstable against one.", "In a separate calculation of its elastic constants at 0 K, a strain lowered the structure's energy, so it came out mechanically unstable. These values are for it undistorted.", "Through its 5 O and 2 F, Bi shares edges with 2 Bi and 1 S, and corners with 2 Bi and 3 S. Through its 3 O, S shares an edge with 1 Bi, and corners with 3 Bi.", "The formation energy is relative to rhombohedral Bi, orthorhombic S₈, O₂ molecules and F₂ molecules.", "No moments survive from a start with parallel spins.", "The band gap is indirect, from a point near k = (0.5, 0.44, 0.5) to the zone-boundary point k = (0.5, 0, 0.5). The least direct gap lies at the zone-boundary point k = (0.5, 0, 0.5). Here k is in the reciprocal axes of the conventional cell.", "Without spin–orbit coupling, a wide gap in r²SCAN of an oxide of Bi is typically within about 10% of the measured edge of absorption."]}, "run_times": {"relaxation_and_ground_state": ["The learned potential PET-MAD, first guess at the structure, which DFT may not use (12 atoms): 15 s on 4 vCPUs (Intel Xeon).", "r²SCAN single point, 3 runs (12 atoms): from 7 s (36 k-points) to 12 s (40 k-points, spin-polarised) on 4 vCPUs (AMD EPYC), summing to 30 s.", "r²SCAN relaxation, 4 runs (12 atoms): from 10 s (36 k-points, 5 steps) to 23 s (48 k-points, 11 steps) on 4 vCPUs (AMD EPYC), summing to 70 s.", "r²SCAN relaxation (12 atoms, 200 k-points, 2 steps): 8 s on 16 vCPUs (AMD EPYC).", "r²SCAN single point with band energies (12 atoms, 48 k-points, bands at 108 k-points): 6 s on 16 vCPUs (AMD EPYC).", "r²SCAN single point with band energies, 2 runs (12 atoms, 48 k-points): 7 s (bands at 8 k-points) and 11 s (bands at 32 k-points) on 4 vCPUs (AMD EPYC).", "r²SCAN+SOC single point with band energies, 2 runs (12 atoms, 36 k-points): 8 s (bands at 14 k-points) and 10 s (with a search for the band edges over many further k-points) on 16 vCPUs (AMD EPYC).", "Together these used 17 vCPU-minutes."]}}